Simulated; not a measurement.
{"formula": "Cs3Sb2Br9", "space_group": "P-3m1", "property": "relaxed structure and ground state", "method": {"name": "PBE", "program": "dft", "in_general": "The crystal is relaxed with density functional theory in a plane-wave PAW code, using PBE, a GGA functional, with spin. DFT starts from a learned potential's guess (PET-MAD or PET-OMat) where that lies near the starting structure, and from the starting structure too where the guess goes far. A few collinear magnetic orders are tried wherever a moment survives, and the relaxation keeps the starting symmetry unless such an order lowers it. All this is at 0 K, for perfectly ordered crystals, without zero-point energy, spin–orbit coupling, a Hubbard U or long-range dispersion forces."}, "structure": {"cell": {"a": 8.151, "c": 9.96}, "sites": [["Cs", "1a", 0, 0, 0], ["Cs", "2d", "1/3", "2/3", 0.3299], ["Sb", "2d", "1/3", "2/3", 0.8161], ["Br", "3e", 0.5, 0, 0], ["Br", "6i", 0.174, 0.826, 0.6676]], "relaxed_in": "PBE", "starting_structure": "a measured one from the Crystallography Open Database", "before_relaxation": {"space_group": "P-3m1", "cell": {"a": 7.93, "c": 9.716}, "sites": [["Cs", "1a", 0, 0, 0], ["Cs", "2d", "1/3", "2/3", 0.315], ["Sb", "2d", "1/3", "2/3", 0.82], ["Br", "3e", 0.5, 0, 0], ["Br", "6i", 0.163, 0.837, 0.655]]}}, "values": {"volume_Å3_per_atom": 40.93, "density_g_per_cm3": 3.94, "formation_energy_eV_per_atom": -1.212, "band_gap_eV": 2.02, "least_direct_gap_eV": 2.02, "magnetic_order": "none"}, "measured": ["Measured at an unlisted temperature: a = 7.930 Å and c = 9.716 Å (Izvestiya Akademii Nauk SSSR, Neorganicheskie Materialy 29, 410, 1993; COD 1537138). The relaxed volume is 8.3% larger. In the measured cell, the relaxed fractional coordinates put every atom within 0.20 Å of its measured place."], "notes_on_the_results": {"notes": ["Relaxed Cs₃Sb₂Br₉: space group P-3m1, 14 atoms in the primitive cell, 40.93 Å³ per atom, 3.94 g/cm³", "Neighbours: Cs1 has 12 Br (6 at 4.08 and 6 at 4.12 Å) [CsBr₁₂ cuboctahedron]. Cs2 has 12 Br (3 at 4.04, 3 at 4.05 and 6 at 4.08 Å) [CsBr₁₂ cuboctahedron]. Sb has 6 Br (3 at 2.69 and 3 at 2.98 Å). Br1 has 2 Sb at 2.98 Å (180° apart) and 4 Cs (2 at 4.04 and 2 at 4.08 Å). Br2 has 1 Sb at 2.69 Å and 4 Cs (1 at 4.05, 2 at 4.08 and 1 at 4.12 Å).", "DFT ends in this structure both from the starting structure and from a learned potential's guess.", "Formation energy: −1.212 eV per atom, from bcc Cs (space group Im-3m), rhombohedral Sb (space group R-3m) and solid Br₂ (space group Cmce).", "Magnetism: no moments survive from a start with parallel spins.", "Band gap (PBE): 2.02 eV, direct, at Γ."]}, "run_times": {"this_calculation": ["PBE single point, 2 runs (14 atoms, 18 k-points, spin-polarised): 7 s each on 4 vCPUs (AMD EPYC).", "PBE relaxation, 2 runs (14 atoms, 18 k-points): 13 s (7 steps) and 15 s (8 steps) on 4 vCPUs (AMD EPYC).", "PBE relaxation (14 atoms, 100 k-points, 2 steps): 7 s on 16 vCPUs (Intel Xeon).", "PBE single point with band energies (14 atoms, 18 k-points, bands at 50 k-points): 6 s on 16 vCPUs (AMD EPYC).", "PBE single point with band energies (14 atoms, 18 k-points, bands at 20 k-points): 8 s on 4 vCPUs (AMD EPYC).", "Together these used 6.8 vCPU-minutes."]}}